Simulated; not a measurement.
{"formula": "CsRbCuAs", "space_group": "P2_1/m", "property": "refractive index and optical absorption", "method": {"name": "r²SCAN+rVV10 by independent particles, moved to HSE06's gap, without excitons, local fields, phonons or spin–orbit coupling", "program": "dft", "known_error": "In our tests on 54 crystals with direct gaps over 1.2 eV, it missed the refractive index measured below the gap by 3% on average, while Abbe numbers were about a quarter too high, and absorption near the edge was often only half the measured."}, "notes": ["The onsets share the error of HSE06's gap. In our tests on 80 compounds of Cu or Ag, HSE06 missed the measured gap by 0.35 eV on average, and was usually too narrow.", "Coordinates of k are in the reciprocal axes of the conventional cell."], "caution": "Some of these results are doubtful; see the notes after them.", "structure": {"cell": {"a": 6.167, "b": 6.163, "c": 7.159, "beta": 110.45}, "sites": [["Cs", "2e", 0.4429, 0.25, 0.8307], ["Rb", "2e", 0.7922, 0.25, 0.5134], ["Cu", "2a", 0, 0, 0], ["As", "2e", 0.1836, 0.25, 0.2455]], "relaxed_in": "r²SCAN+rVV10", "starting_structure": "a calculated one from the Open Quantum Materials Database"}, "values": {"refractive_index_at_long_wavelengths": 2.49, "electronic_permittivity": 6.18, "refractive_index_at_589_nm": 2.92, "refractive_index_at_589_nm_by_polarisation": {"at 26° from a": 2.57, "at 46° from c": 2.9, "along b": 3.26}, "birefringence_at_long_wavelengths": 0.261, "birefringence_at_589_nm": 0.686, "abbe_number": null, "onset_of_direct_absorption_at_1_per_μm_eV": 1.76, "onset_above_band_gap_eV": 0.2, "onset_of_direct_absorption_at_10_per_μm_eV": 2.46, "direct_absorption_at_589_nm_per_μm": 1.8, "efficiency_of_an_ideal_solar_cell_0.5_μm_thick_by_direct_absorption_percent": 22.4}, "ground_state": {"method": "r²SCAN+rVV10", "program": "dft", "energy_above_hull_meV_per_atom": 0, "magnetic_order": "none"}, "notes_on_the_results": {"notes": ["Every transition is moved up by 0.54 eV, which makes the least direct gap 1.66 eV, as in HSE06. The band gap in HSE06 is 1.56 eV, and without phonons nothing is absorbed between the two.", "The transition across r²SCAN+rVV10's least direct gap, at the zone-boundary point k = (0, 0, 0.5), is weak: its Kane energy 2|p|²/m is 0.31 eV, as a mean over polarisations. The first transition at that point whose mean Kane energy is 1 eV or more lies 0.61 eV higher.", "Some polarisation reaches 1 per μm at 1.68 eV, and at 2.09 eV all of them do, a spread of 0.41 eV. The first polarisation lies at 8° from a and the last perpendicular to the ab plane, 83° apart.", "Up to 9 eV, the mean ε₂, smoothed by 0.1 eV, has a peak of 8.8 at 3.8 eV.", "Light of 589 nm lies above the direct gap, so the index there is the real part of a complex one, which we haven't tested and which can change fast with the wavelength. The mean index rises by 0.4140 from 656 to 486 nm, for an Abbe number of 4.7, which doesn't count, since the crystal absorbs at or near those wavelengths.", "Sunlight (AM1.5G) offers 26.8 mA/cm² above the band gap of 1.56 eV, of which a film 500 nm thick on a mirror, with no reflection at its front, absorbs 19.3 by direct transitions. With only the radiative loss of a perfect absorber with that gap, a film's efficiency would be 22.4%.", "The remaining notes are on the crystal's structure and ground state.", "At its size, the gap in r²SCAN+rVV10 is typically 20 to 40% too narrow, by our tests, and can be under half the real one."]}, "run_times": {"this_property": ["HSE06 single point with band energies (8 atoms, 72 k-points, bands at 3 k-points): 30 s on 16 vCPUs (Intel Xeon).", "r²SCAN+rVV10 single point with independent-particle optics (8 atoms, 72 k-points, 36-point k-mesh for the optics, 97 bands, k·p interpolation between the k-points): 77 s on 4 vCPUs (Intel Xeon).", "r²SCAN+rVV10 single point with independent-particle optics (8 atoms, 72 k-points, 1 k-point for the optics, 14 empty bands): 42 s on 4 vCPUs (Intel Xeon).", "Together these used 16 vCPU-minutes."]}}